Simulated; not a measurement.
{"formula": "SrBiO2Br", "space_group": "Cmcm", "property": "point defect", "of": {"defect": "Bi vacancy"}, "method": {"name": "HSE06 supercell at one k-point, with the atoms held where r²SCAN left them after a search in PBEsol, and corrected for its size", "program": "VASP 6.6.1, with our DFT code for the band gap and the permittivities, and pydefect 0.10.1 for the correction", "known_error": "This sort of defect wasn't checked systematically, but donors' levels deeper than 0.1 eV were 0.3 eV from measured ones on average, and anion vacancies' 0.5 eV; it binds localised holes less deeply than our study in r²SCAN, by up to 2 eV in the widest gaps."}, "notes": ["Charges from +3 to −3 were calculated, in a supercell of 60 atoms whose images lie 11.3 Å apart. There, at one mean-value k-point, away from Γ, VASP relaxed 47 defect structures with PBEsol, and then, with r²SCAN, the best at each charge that the defect held. A relaxation stops, often at its first step in the second functional, once it is predicted to gain under 4 meV more in the first or 8 meV in the second, and that gain is counted. One that runs out of steps may have up to 50 meV left. The size correction (after Kumagai and Oba) uses a static permittivity of 9.1 to 16.6 by axis.", "At a charge of −1 or above, the vacancy's holes can bond the anions around it in many ways. So further starting structures brought those anions together, or moved one towards the empty site. The most promising new structures, if any, were also relaxed in r²SCAN, and count where it finds them clearly lower. A still lower one isn't ruled out.", "Only the nearest neighbours are listed, so longer bonds may be left out.", "The remaining notes are on the crystal's structure and ground state.", "With spin–orbit coupling a gap in r²SCAN is usually too narrow, so it needn't be nearer the real one than the gap without."], "caution": "Some of these results are doubtful; see the notes after them.", "structure": {"cell": {"a": 5.8, "b": 12.925, "c": 5.674}, "sites": [["Sr", "4c", 0, 0.1029, 0.25], ["Bi", "4c", 0, 0.4217, 0.25], ["O", "8e", 0.268, 0, 0], ["Br", "4c", 0, 0.7555, 0.25]], "relaxed_in": "r²SCAN", "starting_structure": "a measured one from the Crystallography Open Database"}, "values": {"host_band_gap_eV": 4.25, "stable_charges": null, "transition_levels": [{"charges": "+2/+1", "above_valence_band_eV": 0.32, "below_conduction_band_eV": 3.94}, {"charges": "+1/0", "above_valence_band_eV": 1.14, "below_conduction_band_eV": 3.11}, {"charges": "0/-2", "above_valence_band_eV": null, "below_conduction_band_eV": null}, {"charges": "-2/-3", "above_valence_band_eV": null, "below_conduction_band_eV": null}]}, "ground_state": {"method": "r²SCAN", "program": "our DFT code", "energy_above_hull_meV_per_atom": 0, "magnetic_order": "none"}, "notes_on_the_results": {"notes": ["VASP then ran HSE06 on seven of the defect's structures and on the perfect cell, with the atoms held. Those are the states that were stable in r²SCAN or might become so, and the hybrid hasn't tested any other charge. The valence-band top is the perfect cell's highest level, moved by r²SCAN's step from its k-point to the true top, and the gap of 4.3 eV is HSE06's by our DFT code. These values leave out spin–orbit coupling, which narrows the ground state's gap by 0.23 eV.", "The study in r²SCAN has these doubts. The closed shell at a charge of −1 came out unstable beside a stable open one, from whose structure it wasn't started. So a lower form or spin of it may have been missed, and its energy and levels aren't settled. With the Fermi level at the conduction-band bottom, Sr on Bi's site and a distant vacancy of Sr together cost 1.4 eV less, so there this vacancy may turn into such a pair. By this method a hole also traps itself in the perfect crystal, by perhaps 0.29 eV, so no more than the rest of its depth binds it to the defect. The hybrid ran only on its structures, so a level beside a charge of −1 isn't settled here either.", "A hybrid can put a charge's structures and spins in another order than r²SCAN does, and tends to favour bonds between anions. So any other one that r²SCAN had relaxed was to be repeated too, if by r²SCAN's differences of energy it would come within 0.2 eV of being stable in HSE06, within 0.5 eV at a charge that HSE06 hadn't yet run, or within 0.8 eV where it has more such bonds than r²SCAN's choice. That added one run, at a charge of −1, but that changes none of the stable states.", "As the Fermi level rises through the gap, the defect's charge seems to go from +2 to +1, then 0, then −2, then −3. (+2/+1) lies 0.32 eV above the valence-band top and 3.94 eV below the conduction-band bottom. (+1/0) lies 1.14 eV above the valence-band top and 3.11 eV below the conduction-band bottom. (0/−2) isn't settled, and came out 1.73 eV above the valence-band top and 2.52 eV below the conduction-band bottom. It takes more than one electron at once, but there the charge −1 lies 0.01 eV higher, so near that a negative U isn't shown.", "At a charge of −3, its 4 nearest O (at first 2.20 Å away) move about 0.25 Å outwards. At a charge of −2, with one unpaired electron and 79% of the atoms' spin on one O, its 4 nearest O (at first 2.20 Å away) move about 0.2 Å outwards. At a charge of 0, with one unpaired electron and 93% of the atoms' spin on two O, its 4 nearest O (at first 2.20 Å away) move by up to 0.1 Å outwards and 0.3 Å inwards, and two O have formed a bond of 1.38 Å. At a charge of +1, one O atom nearby moves 2.4 Å, into the empty site, and then has 2 O at 1.47 Å. At a charge of +2, with one unpaired electron and 94% of the atoms' spin on three O, one O atom nearby moves 2.4 Å, into the empty site, and then has 2 O at 1.38 Å.", "At a charge of 0, HSE06 leaves a force of 2.3 eV/Å, net of any in the perfect cell, on an atom, so that state might gain up to some tenths of an eV by relaxing.", "In the study in r²SCAN, the last hole at a charge of +2 is bound hardly more deeply, if at all, than one that traps itself in the perfect crystal, which gains perhaps 0.29 eV with its self-interaction avoided. So it may belong or pass to the host, and that charge may not be stable. In such a compound of Bi, HSE06's gap may be too wide as well as too narrow, and the levels' depths err with it.", "Separate calculations, on this crystal or similar ones, suggest that, at a charge of −3, the vacancy may have a lower structure than this search found, in which an atom of another element has left its own site for the empty one. So the values that this is estimated to change most aren't given, and others may be off by some tenths of an eV. The other values and notes are for the structures that were found, which may persist behind a barrier that wasn't calculated.", "The remaining notes are on the crystal's structure and ground state.", "Without spin–orbit coupling, a wide gap in r²SCAN of an oxide of Bi is typically within about 10% of the measured edge of absorption."]}, "run_times": {"this_property": ["Our DFT code, r²SCAN single point (10 atoms, 48 k-points): 7 s on 4 vCPUs (AMD EPYC).", "Our DFT code, HSE06 single point with band energies (10 atoms, 36 k-points, bands at 2 k-points): 43 s on 16 vCPUs (Intel Xeon).", "Our DFT code, r²SCAN single point with band energies (10 atoms, 90 k-points, bands at 4 k-points): 9 s on 4 vCPUs (Intel Xeon).", "Our DFT code, r²SCAN DFPT Γ-point phonons, permittivity and Born charges with their ground state (10 atoms, 48 k-points, further k-points of its own for the field's response): 22 s on 16 vCPUs (AMD EPYC).", "pydefect, finite-size charge corrections, 69 runs: 1 to 5 s each on 4 vCPUs, summing to 2.7 min.", "Its runs, timed or not, include those on the perfect crystal, and the semilocal search for the defect's structures."]}}